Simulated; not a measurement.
{"series": "Wet etching of [B(OH)₃–OSiH₃]⁻, with 3 further water molecules", "what_changes": "the etchant", "about": "These values are gathered from the members' own records, and the series may have further members that aren't given here. A pair of members is compared in the methods that have both. The methods disagree on it if two put it in opposite orders, each by more than any stated margin, and it's otherwise too close to tell if one is within that margin. Signs are counted likewise. A percentage is null where the mean size is within the margin. Agreement between methods doesn't show that they're right.", "quantities": [{"quantity": "the free-energy barrier at 25 °C, in kJ/mol, as the largest rise from the separate reactants, their complex or an intermediate", "methods_and_checks": ["Each cluster is a free molecule, whose name gives the bond that breaks after a dash, or as atoms 1 and 2 of its SMILES, and one step's rate isn't a film's etch rate. The functionals' values are def2-TZVPD single points by PySCF 2.15.1, in SMD water unless another continuum is named, on B3LYP-D4's structures, which a learned potential proposed, and with B3LYP-D4's vibrations. Any CCSD(T) is Psi4 1.11's DLPNO, with MP2's correction to the basis limit and ωB97M-V's solvation. The separate reactants are the cluster alone, and the etchant with its waters, each at 1 mol/L but for water, which is pure. Every method's barrier is along the path whose top is the lowest found by ωB97M-V, though it may start from a minimum beside that path, and every method's highest free energy is on that same path, which needn't be the lowest by the other methods. These calculations missed their check against measurements. ωB97M-V's barriers are 13 kJ/mol (17%) off on average for molecules in water, and order 49 of 53 clearly different pairs rightly, but its differences are about as far off as the measured ones are large. Against films' etch rates it's 27 kJ/mol (30%) off for Si, Ge and their compounds, and 44 (54%) too low for metals' oxides. It orders only 24 of 35 clear pairs of films rightly, and wrongly makes nitride faster than silica in dilute HF, and Ge slower than Si in H₂O₂.", {"for": ["OH⁻", "H₃O⁺ (hydrolysis)", "water, helped by H₃PO₄"], "about": "Water's own path also runs in such a bath, so a barrier above water's doesn't mean that this etchant slows the step."}, {"for": ["HF with H₃O⁺"], "about": "The etchant's parts start together, and the cost of bringing them together from a dilute bath is left out."}], "members": [{"member": "water", "note": "Dissociative.", "ωB97M-V": 41.7, "PBE0-D3(BJ)": 38.1, "r²SCAN-D4": 34.8, "LC-ωPBE-D3(BJ)": 46.1, "CCSD(T)": 45.2, "ωB97M-V in C-PCM": 39.0}, {"member": "OH⁻", "note": "Dissociative. Its record lists a doubt.", "ωB97M-V": 58.9, "PBE0-D3(BJ)": 55.7, "r²SCAN-D4": 49.9, "LC-ωPBE-D3(BJ)": 68.3, "CCSD(T)": 62.8, "ωB97M-V in C-PCM": 56.8}, {"member": "H₃O⁺ (hydrolysis)", "note": "Dissociative.", "ωB97M-V": 32.6, "PBE0-D3(BJ)": 36.9, "r²SCAN-D4": 34.8, "LC-ωPBE-D3(BJ)": 32.6, "CCSD(T)": 35.3, "ωB97M-V in C-PCM": 36.2}, {"member": "HF", "note": "Dissociative.", "ωB97M-V": 32.8, "PBE0-D3(BJ)": 40.5, "r²SCAN-D4": 36.7, "LC-ωPBE-D3(BJ)": 36.7, "CCSD(T)": 36.0, "ωB97M-V in C-PCM": 37.9}, {"member": "F⁻", "note": "Dissociative. Its record lists a doubt.", "ωB97M-V": 60.9, "PBE0-D3(BJ)": 58.0, "r²SCAN-D4": 47.3, "LC-ωPBE-D3(BJ)": 72.8, "CCSD(T)": 67.7, "ωB97M-V in C-PCM": 54.6}, {"member": "HF₂⁻", "note": "Dissociative. Its record lists a doubt.", "ωB97M-V": 51.6, "PBE0-D3(BJ)": 47.7, "r²SCAN-D4": 35.9, "LC-ωPBE-D3(BJ)": 57.2, "CCSD(T)": 62.4, "ωB97M-V in C-PCM": 42.9}, {"member": "HF with H₃O⁺", "note": "Dissociative. Its zero leaves out the coming together of HF and H₃O⁺ from a dilute bath, whose free energy is +21 kJ/mol by ωB97M-V at 1 mol/L, from three waters round each.", "ωB97M-V": 30.1, "PBE0-D3(BJ)": 37.0, "r²SCAN-D4": 28.3, "LC-ωPBE-D3(BJ)": 34.9, "ωB97M-V in C-PCM": 37.5}, {"member": "H₃PO₄", "note": "Dissociative.", "ωB97M-V": 35.8, "PBE0-D3(BJ)": 43.2, "r²SCAN-D4": 39.1, "LC-ωPBE-D3(BJ)": 38.6, "ωB97M-V in C-PCM": 39.5}, {"member": "water, helped by H₃PO₄", "note": "Dissociative.", "ωB97M-V": 41.4, "PBE0-D3(BJ)": 47.1, "r²SCAN-D4": 44.7, "LC-ωPBE-D3(BJ)": 46.2, "ωB97M-V in C-PCM": 46.7}], "agreement": {"margin": 4.0, "all methods": {"on_each_member's_sign": {"agree": 9, "disagree": 0}, "on_each_pair's_order": {"agree": 16, "disagree": 2, "too_close_to_tell": 18}}, "PBE0-D3(BJ) against ωB97M-V": {"on_each_member's_sign": {"agree": 9, "disagree": 0}, "on_each_pair's_order": {"agree": 23, "disagree": 1, "too_close_to_tell": 12}, "mean_difference": 2.04, "mean_absolute_difference_as_percent_of_the_mean_size": 11.8, "mean_absolute_difference_in_changes_between_members_as_percent_of_their_mean_size": 44.1}, "r²SCAN-D4 against ωB97M-V": {"on_each_member's_sign": {"agree": 9, "disagree": 0}, "on_each_pair's_order": {"agree": 20, "disagree": 2, "too_close_to_tell": 14}, "mean_difference": -3.81, "mean_absolute_difference_as_percent_of_the_mean_size": 15.5, "mean_absolute_difference_in_changes_between_members_as_percent_of_their_mean_size": 66.3}, "LC-ωPBE-D3(BJ) against ωB97M-V": {"on_each_member's_sign": {"agree": 9, "disagree": 0}, "on_each_pair's_order": {"agree": 28, "disagree": 0, "too_close_to_tell": 8}, "mean_difference": 5.29, "mean_absolute_difference_as_percent_of_the_mean_size": 12.3, "mean_absolute_difference_in_changes_between_members_as_percent_of_their_mean_size": 29.0}, "ωB97M-V in C-PCM against ωB97M-V": {"on_each_member's_sign": {"agree": 9, "disagree": 0}, "on_each_pair's_order": {"agree": 21, "disagree": 0, "too_close_to_tell": 15}, "mean_difference": 0.589, "mean_absolute_difference_as_percent_of_the_mean_size": 11.6, "mean_absolute_difference_in_changes_between_members_as_percent_of_their_mean_size": 49.1}, "CCSD(T) against ωB97M-V": {"on_each_member's_sign": {"agree": 6, "disagree": 0}, "on_each_pair's_order": {"agree": 12, "disagree": 0, "too_close_to_tell": 3}, "mean_difference": 5.15, "mean_absolute_difference_as_percent_of_the_mean_size": 11.1, "mean_absolute_difference_in_changes_between_members_as_percent_of_their_mean_size": 22.5}}}, {"quantity": "the path's highest free energy above the separate reactants at 25 °C, in kJ/mol", "methods_and_checks": ["Each cluster is a free molecule, whose name gives the bond that breaks after a dash, or as atoms 1 and 2 of its SMILES, and one step's rate isn't a film's etch rate. The functionals' values are def2-TZVPD single points by PySCF 2.15.1, in SMD water unless another continuum is named, on B3LYP-D4's structures, which a learned potential proposed, and with B3LYP-D4's vibrations. Any CCSD(T) is Psi4 1.11's DLPNO, with MP2's correction to the basis limit and ωB97M-V's solvation. The separate reactants are the cluster alone, and the etchant with its waters, each at 1 mol/L but for water, which is pure. Every method's barrier is along the path whose top is the lowest found by ωB97M-V, though it may start from a minimum beside that path, and every method's highest free energy is on that same path, which needn't be the lowest by the other methods. These calculations missed their check against measurements. ωB97M-V's barriers are 13 kJ/mol (17%) off on average for molecules in water, and order 49 of 53 clearly different pairs rightly, but its differences are about as far off as the measured ones are large. Against films' etch rates it's 27 kJ/mol (30%) off for Si, Ge and their compounds, and 44 (54%) too low for metals' oxides. It orders only 24 of 35 clear pairs of films rightly, and wrongly makes nitride faster than silica in dilute HF, and Ge slower than Si in H₂O₂.", {"for": ["OH⁻", "H₃O⁺ (hydrolysis)", "water, helped by H₃PO₄"], "about": "Water's own path also runs in such a bath, so a barrier above water's doesn't mean that this etchant slows the step."}, {"for": ["HF with H₃O⁺"], "about": "The etchant's parts start together, and the cost of bringing them together from a dilute bath is left out."}], "members": [{"member": "water", "ωB97M-V": 41.7, "PBE0-D3(BJ)": 35.2, "r²SCAN-D4": 27.6, "LC-ωPBE-D3(BJ)": 46.1, "CCSD(T)": 45.2, "ωB97M-V in C-PCM": 31.8}, {"member": "OH⁻", "ωB97M-V": 58.9, "PBE0-D3(BJ)": 55.7, "r²SCAN-D4": 45.8, "LC-ωPBE-D3(BJ)": 68.3, "CCSD(T)": 62.8, "ωB97M-V in C-PCM": 56.7}, {"member": "H₃O⁺ (hydrolysis)", "ωB97M-V": 2.6, "PBE0-D3(BJ)": -0.5, "r²SCAN-D4": -1.5, "LC-ωPBE-D3(BJ)": 10.2, "CCSD(T)": 2.7, "ωB97M-V in C-PCM": -26.1}, {"member": "HF", "ωB97M-V": 20.4, "PBE0-D3(BJ)": 18.9, "r²SCAN-D4": 14.0, "LC-ωPBE-D3(BJ)": 25.2, "CCSD(T)": 25.6, "ωB97M-V in C-PCM": 8.2}, {"member": "F⁻", "ωB97M-V": 60.9, "PBE0-D3(BJ)": 58.0, "r²SCAN-D4": 47.3, "LC-ωPBE-D3(BJ)": 72.8, "CCSD(T)": 67.7, "ωB97M-V in C-PCM": 54.6}, {"member": "HF₂⁻", "ωB97M-V": 51.6, "PBE0-D3(BJ)": 47.7, "r²SCAN-D4": 35.9, "LC-ωPBE-D3(BJ)": 57.2, "CCSD(T)": 62.4, "ωB97M-V in C-PCM": 42.9}, {"member": "HF with H₃O⁺", "ωB97M-V": -8.1, "PBE0-D3(BJ)": -12.5, "r²SCAN-D4": -15.3, "LC-ωPBE-D3(BJ)": -4.1, "ωB97M-V in C-PCM": -31.5}, {"member": "H₃PO₄", "ωB97M-V": 4.9, "PBE0-D3(BJ)": -1.2, "r²SCAN-D4": -3.8, "LC-ωPBE-D3(BJ)": 8.3, "ωB97M-V in C-PCM": -11.4}, {"member": "water, helped by H₃PO₄", "ωB97M-V": 4.6, "PBE0-D3(BJ)": -0.4, "r²SCAN-D4": -3.2, "LC-ωPBE-D3(BJ)": 10.9, "ωB97M-V in C-PCM": -4.5}], "agreement": {"margin": 4.0, "all methods": {"on_each_member's_sign": {"agree": 6, "disagree": 3}, "on_each_pair's_order": {"agree": 31, "disagree": 0, "too_close_to_tell": 5}}, "PBE0-D3(BJ) against ωB97M-V": {"on_each_member's_sign": {"agree": 6, "disagree": 0, "too_close_to_tell": 3}, "on_each_pair's_order": {"agree": 32, "disagree": 0, "too_close_to_tell": 4}, "mean_difference": -4.07, "mean_absolute_difference_as_percent_of_the_mean_size": 14.4, "mean_absolute_difference_in_changes_between_members_as_percent_of_their_mean_size": 6.0}, "r²SCAN-D4 against ωB97M-V": {"on_each_member's_sign": {"agree": 6, "disagree": 0, "too_close_to_tell": 3}, "on_each_pair's_order": {"agree": 32, "disagree": 0, "too_close_to_tell": 4}, "mean_difference": -10.1, "mean_absolute_difference_as_percent_of_the_mean_size": 35.8, "mean_absolute_difference_in_changes_between_members_as_percent_of_their_mean_size": 15.2}, "LC-ωPBE-D3(BJ) against ωB97M-V": {"on_each_member's_sign": {"agree": 8, "disagree": 0, "too_close_to_tell": 1}, "on_each_pair's_order": {"agree": 32, "disagree": 0, "too_close_to_tell": 4}, "mean_difference": 6.38, "mean_absolute_difference_as_percent_of_the_mean_size": 22.6, "mean_absolute_difference_in_changes_between_members_as_percent_of_their_mean_size": 10.1}, "ωB97M-V in C-PCM against ωB97M-V": {"on_each_member's_sign": {"agree": 6, "disagree": 2, "too_close_to_tell": 1}, "on_each_pair's_order": {"agree": 32, "disagree": 0, "too_close_to_tell": 4}, "mean_difference": -13.0, "mean_absolute_difference_as_percent_of_the_mean_size": 46.0, "mean_absolute_difference_in_changes_between_members_as_percent_of_their_mean_size": 30.5}, "CCSD(T) against ωB97M-V": {"on_each_member's_sign": {"agree": 5, "disagree": 0, "too_close_to_tell": 1}, "on_each_pair's_order": {"agree": 13, "disagree": 0, "too_close_to_tell": 2}, "mean_difference": 5.05, "mean_absolute_difference_as_percent_of_the_mean_size": 12.8, "mean_absolute_difference_in_changes_between_members_as_percent_of_their_mean_size": 15.5}}}, {"quantity": "the free energy of the whole reaction with the neutral reagent, between separate molecules with no explicit water at 25 °C, in kJ/mol", "methods_and_checks": ["Each cluster is a free molecule, whose name gives the bond that breaks after a dash, or as atoms 1 and 2 of its SMILES, and one step's rate isn't a film's etch rate. The functionals' values are def2-TZVPD single points by PySCF 2.15.1, in SMD water unless another continuum is named, on B3LYP-D4's structures, which a learned potential proposed, and with B3LYP-D4's vibrations. Any CCSD(T) is Psi4 1.11's DLPNO, with MP2's correction to the basis limit and ωB97M-V's solvation. The separate reactants are the cluster alone, and the etchant with its waters, each at 1 mol/L but for water, which is pure.", "Against eight measured equilibria, ωB97M-V's net reactions are 28 kJ/mol (109%) too favourable for the four in which HF replaces a borate's OH, and 6 (47%) off on average for the rest.", {"for": ["HF"], "about": "Against the NBS tables (Wagman et al., J. Phys. Chem. Ref. Data 11, Suppl. 2, 1982), ωB97M-V in SMD hydrates a lone HF 14 kJ/mol (43%) too weakly, and a water 4 kJ/mol (16%) too strongly, which by itself makes the side with HF too high."}], "members": [{"member": "water", "ωB97M-V": 7.0, "PBE0-D3(BJ)": 5.8, "r²SCAN-D4": 7.7, "LC-ωPBE-D3(BJ)": 6.3, "CCSD(T)": 7.4, "ωB97M-V in C-PCM": 11.4}, {"member": "HF", "ωB97M-V": -49.6, "PBE0-D3(BJ)": -49.7, "r²SCAN-D4": -50.4, "LC-ωPBE-D3(BJ)": -50.3, "CCSD(T)": -47.5, "ωB97M-V in C-PCM": -48.6}, {"member": "H₃PO₄", "ωB97M-V": -42.2, "PBE0-D3(BJ)": -45.6, "r²SCAN-D4": -44.1, "LC-ωPBE-D3(BJ)": -43.8, "CCSD(T)": -43.7, "ωB97M-V in C-PCM": -57.1}], "agreement": {"margin": 4.0, "all methods": {"on_each_member's_sign": {"agree": 3, "disagree": 0}, "on_each_pair's_order": {"agree": 2, "disagree": 1}}, "PBE0-D3(BJ) against ωB97M-V": {"on_each_member's_sign": {"agree": 3, "disagree": 0}, "on_each_pair's_order": {"agree": 3, "disagree": 0}, "mean_difference": -1.57, "mean_absolute_difference_as_percent_of_the_mean_size": 4.8, "mean_absolute_difference_in_changes_between_members_as_percent_of_their_mean_size": 5.8}, "r²SCAN-D4 against ωB97M-V": {"on_each_member's_sign": {"agree": 3, "disagree": 0}, "on_each_pair's_order": {"agree": 3, "disagree": 0}, "mean_difference": -0.667, "mean_absolute_difference_as_percent_of_the_mean_size": 3.4, "mean_absolute_difference_in_changes_between_members_as_percent_of_their_mean_size": 4.6}, "LC-ωPBE-D3(BJ) against ωB97M-V": {"on_each_member's_sign": {"agree": 3, "disagree": 0}, "on_each_pair's_order": {"agree": 3, "disagree": 0}, "mean_difference": -1.0, "mean_absolute_difference_as_percent_of_the_mean_size": 3.0, "mean_absolute_difference_in_changes_between_members_as_percent_of_their_mean_size": 1.6}, "CCSD(T) against ωB97M-V": {"on_each_member's_sign": {"agree": 3, "disagree": 0}, "on_each_pair's_order": {"agree": 2, "disagree": 0, "too_close_to_tell": 1}, "mean_difference": 0.333, "mean_absolute_difference_as_percent_of_the_mean_size": 4.0, "mean_absolute_difference_in_changes_between_members_as_percent_of_their_mean_size": 6.4}, "ωB97M-V in C-PCM against ωB97M-V": {"on_each_member's_sign": {"agree": 3, "disagree": 0}, "on_each_pair's_order": {"agree": 2, "disagree": 1}, "mean_difference": -3.17, "mean_absolute_difference_as_percent_of_the_mean_size": 20.5, "mean_absolute_difference_in_changes_between_members_as_percent_of_their_mean_size": 34.1}}}]}